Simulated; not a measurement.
{"formula": "VMoO2", "space_group": "Pc", "property": "core-level shift in X-ray photoemission", "of": {"line": "Mo 3d", "reference": "molybdenum, in space group 229"}, "method": {"name": "r²SCAN without a U or spin–orbit coupling, with a core electron lifted to the Fermi level on one atom in a supercell of 64 atoms, and the valence electrons relaxed (ΔSCF). Our own script subtracts the reference crystal's result", "program": "VASP 6.6.1", "known_error": "Our only tests on magnets were ten lines of Fe, Co, Ni, NiO, Co₃Sn₂S₂, CuBi₂O₄ and VN (to which r²SCAN gives moments), of which divalent Cu's lay 1.5 eV below the measured one, and the others from 0.7 below to 0.4 above, while in ionic oxides without moments most lines were about 1 eV too high."}, "notes": ["A positive shift is a higher binding energy than the reference's. The initial-state part is from the level's depth in the ground state, and the screening part is positive where the hole is screened less well than in the reference. Satellites, vibrations and surfaces are left out.", "The level's depth is from the crystal's own cell, and the screening part from two runs of the supercell with the same settings, with the hole and without. There the hole's atom is a species of its own, and the others may have softer PAW files.", "The reference was calculated at its measured structure.", "The remaining notes are on the crystal's structure and ground state.", "In r²SCAN+U, our DFT code puts Mo₂O₃, of which our lists have no measured sample, 0.2 eV per Mo below a mixture of Mo and MoO₂, with the metal at its fitted energy. VASP, whose U acts on other orbitals, puts it 0.1 eV above. So the energy of a reaction in which trivalent Mo changes its valence is unsure by a few tenths of an eV per Mo, which can bear on the energy above the hull.", "The gap in r²SCAN+U may be too narrow, but a U on Mo or W can also open a gap in a crystal that is really a metal.", "r²SCAN+U can choose the wrong magnetic order, or give one to a crystal that really has none.", "With a U, an order of the d orbitals can distort a crystal far more than it really does."], "caution": "Some of these results are doubtful; see the notes after them.", "values": {"binding_energy_from_the_fermi_level_eV": 227.47, "binding_energy_shift_eV": -0.43, "initial_state_part_eV": -0.48, "screening_part_eV": 0.05, "counted_from": "the Fermi level", "reference_counted_from": "the Fermi level"}, "structure": {"cell": {"a": 6.547, "b": 3.053, "c": 5.258, "beta": 106.36}, "sites": [["V", "2a", 0, 0.2474, 0], ["Mo", "2a", 0.4992, 0.2992, 0.5022], ["O", "2a", 0.162, 0.2367, 0.3845], ["O", "2a", 0.837, 0.2738, 0.6134]], "relaxed_in": "r²SCAN+U (U = 1 eV on V and 2.7 eV on Mo)", "starting_structure": "a calculated one from the Alexandria database"}, "ground_state": {"method": "r²SCAN+U", "program": "our DFT code", "energy_above_hull_meV_per_atom": 243, "magnetic_order": "antiferromagnetic"}, "notes_on_the_results": {"notes": ["The spins were started in the crystal's antiferromagnetic order, but without its U. The reference, molybdenum, is calculated with no moments allowed, so any shift includes what the moments themselves do. The calculated moment on Mo, if it is real, would split the line into a multiplet. That is left out, since the level is averaged over both spins, so a spectrum's tallest peak may lie elsewhere.", "A magnetic oxide or halide that has no gap here may be a false metal, whose orbitals can rearrange throughout the supercell once the hole lowers the symmetry, and so make the hole too cheap. A cell of 32 atoms gives the same cost within 0.1 eV, which shows no sign of such a rearrangement. It doesn't tell whether the real crystal has a gap.", "Its ground state has a gap, but any that it has in VASP's r²SCAN is too narrow to be told from none on this mesh, so it is treated as a metal.", "The remaining notes are on the crystal's structure and ground state.", "The crystal's relaxation began in space group R-3m with 4 atoms in the primitive cell, and didn't keep that symmetry.", "The lowest calculated mixture of competing phases rests on the fitted energy of Mo, with which that metal's compounds are usually off by 0.1 eV for each of its atoms, and seldom by over 0.3. Alloys and other metal-rich compounds of Mo are left out in r²SCAN+U, and one of them might lower the mixture.", "A U works against bonds between atoms of Mo or W, and favours moments in their place: in our tests with r²SCAN, it removed the pairs of MoO₂'s measured structure, and took the real La₂Mo₂O₇ from 9 to 67 meV per atom above the hull. Here such atoms have moments and lie near enough to bond, so those moments, the structure and any gap may be false, and the crystal may seem more stable than it is."]}, "run_times": {"this_property": ["VASP, r²SCAN ground state with its core levels, 2 runs: 26 s (1 atom, 24×24×24 k-mesh) and 91 min (16 atoms, 1,568 k-points, spin-polarised) on 16 vCPUs.", "VASP, r²SCAN ΔSCF core-level binding energy from a ground state and a core-hole run, 3 runs: from 4.3 min (27 atoms, 4×4×4 k-mesh) to 57 min (64 atoms, 30 k-points, spin-polarised) on 16 vCPUs, summing to 94 min.", "Together these used 50 vCPU-hours.", "Its runs, timed or not, include those on its reference."]}}